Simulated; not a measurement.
{"formula": "Zr5Ru4Al", "space_group": "P4/mmm", "property": "Mössbauer parameters", "of": {"nucleus": "99Ru"}, "method": {"name": "r²SCAN", "program": "dft", "known_error": "In our tests its isomer shifts missed 11 measured ones by 0.06 mm/s on average, of a range of 1.9."}, "notes": ["The parameters are for atoms at rest. Velocities are for the γ ray of 89.4 keV. The coupling is eQVzz, for the excited level's tabulated quadrupole moment Q of +231 mb (Stone, IAEA, INDC(NDS)-0833, 2021). A site's number counts its element's sites in the structure's order.", "The isomer shift is against Ru metal, from the density at the nucleus by a straight line that is fitted to the measured shifts of 11 sites. Four of those are complex ions, which we calculated in salts of our own choice. We haven't compared this nucleus's calculated couplings with measured ones."], "values": {"sites": {"Ru1": {"isomer_shift_mm_per_s": -0.05, "quadrupole_coupling_mm_per_s": 0.03, "Vzz_1e21_V_per_m2": 0.36, "asymmetry": 0, "Vzz_axis": "along c"}, "Ru2": {"isomer_shift_mm_per_s": -0.02, "quadrupole_coupling_mm_per_s": 0.1, "Vzz_1e21_V_per_m2": 1.32, "asymmetry": 0, "Vzz_axis": "along c"}}, "mean_isomer_shift_mm_per_s": -0.04}, "structure": {"cell": {"a": 3.26, "c": 16.661}, "sites": [["Zr", "1a", 0, 0, 0], ["Zr", "2g", 0, 0, 0.1951], ["Zr", "2g", 0, 0, 0.3889], ["Ru", "2h", 0.5, 0.5, 0.0974], ["Ru", "2h", 0.5, 0.5, 0.2924], ["Al", "1d", 0.5, 0.5, 0.5]], "relaxed_in": "r²SCAN", "starting_structure": "a calculated one from the Alexandria database"}, "ground_state": {"method": "r²SCAN", "program": "dft", "energy_above_hull_meV_per_atom": 53, "magnetic_order": "none"}, "notes_on_the_results": {"notes": ["By Löwdin's projections, Ru1's d orbitals hold 7.44 electrons, and dxy + dx²−y² − (dxz + dyz)/2 − dz² is 0.00, with z along the axis of Vzz; Ru2's d orbitals hold 7.40 electrons, and dxy + dx²−y² − (dxz + dyz)/2 − dz² is 0.00, with z along the axis of Vzz. These counts move charge from anions to cations, so they compare only between sites with like neighbours, and to about 0.03 electron. A positive imbalance makes Vzz more positive, but uneven p orbitals, which aren't counted, often outweigh it."]}, "run_times": {"this_property": ["r²SCAN single point with electric field gradients, 2 runs (10 atoms): 9 s (1,176 k-points) and 24 s (2,352 k-points) on 16 vCPUs.", "r²SCAN single point (10 atoms, 484 k-points): 24 s on 4 vCPUs (AMD EPYC).", "Together these used 10 vCPU-minutes."]}}